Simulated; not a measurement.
{"formula": "Sm3Co4Sn13", "space_group": "Pm-3n", "property": "Bader charges", "method": {"name": "r²SCAN, with Bader's analysis of the density", "program": "our DFT code", "known_error": "In our tests on ten compounds of lanthanides with 4f in the core, our DFT code's charge on the lanthanide was 0.03 to 0.08 e higher than VASP's, and no other element's differed by more."}, "notes": ["Sites are numbered by element in the order of the structure's list, and are given only where an element's atoms differ by 0.05 e or more.", "A Bader charge is not an oxidation state: in a salt it's usually smaller, and in an alloy it also counts how the atoms share the space.", "Our own script averages the atoms' charges, and gives any maximum of the density on a bond between two like atoms of a non-metal or metalloid to those atoms.", "Electrons between the atoms, as in an electride, count as an atom's unless the density has a maximum there.", "The values leave out spin–orbit coupling.", "The remaining notes are on the crystal's structure and ground state.", "Sm is calculated as trivalent, with its 4f electrons held in the core, so their moment and levels are left out. Its PAW file is pslibrary's, regenerated with an added f projector that was set by agreement with VASP.", "r²SCAN puts the magnetic metals Cr, Fe and Co too low in energy beside many of their compounds, so one that has been made can seem unstable, most of all where that element is among its competing phases. r²SCAN puts grey tin, the reference for Sn, about 0.1 eV per atom too far below white tin, the metal (against the real difference in Mehl et al., arXiv:2010.07168). So a metal's formation energy can be about 0.1 eV too high for each Sn atom, as our fit to measured intermetallics also finds, with a wide scatter. That changes its energy above the hull only where elemental Sn is a competing phase.", "The ground state's values with spin–orbit coupling are our DFT code's without it, plus the changes that VASP finds in r²SCAN, since our DFT code can't add it with our PAW files that hold 4f electrons in the core."], "structure": {"cell": {"a": 9.538}, "sites": [["Sm", "6c", 0.25, 0, 0.5], ["Co", "8e", 0.25, 0.25, 0.25], ["Sn", "2a", 0, 0, 0], ["Sn", "24k", 0, 0.1579, 0.303]], "relaxed_in": "r²SCAN", "starting_structure": "a calculated one from the Materials Project"}, "values": {"mean_charges_e": {"Sm": 1.47, "Co": -0.56, "Sn": -0.17}, "charges_of_unlike_sites_e": {"Sn1": -0.23, "Sn2": -0.16}, "mean_basin_volumes_Å3": {"Sm": 19.4, "Co": 15.2, "Sn": 24.2}}, "ground_state": {"method": "r²SCAN", "program": "our DFT code", "energy_above_hull_meV_per_atom": 37, "magnetic_order_without_4f_moments": "none"}, "run_times": {"this_property": ["Our DFT code, r²SCAN single point with Bader charges (40 atoms, 108 k-points): 43 s on 16 vCPUs (Intel Xeon)."]}}